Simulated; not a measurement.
{"formula": "Y2Au2Al", "space_group": "P4/mbm", "property": "orbital make-up of the electronic states", "method": {"name": "r²SCAN, with Löwdin's projections of the states", "program": "our DFT code", "known_error": "In our tests on 61 crystals, our DFT code and VASP agreed within 0.05 eV on a centre and 1 point on a share nine times in ten, but another choice of orbitals often changes a share by 10 to 60% of itself, and typically moves a centre by 0.1 eV, or by 0.3 for an early metal's d and 0.7 for a metal's p."}, "notes": ["Our DFT code projects the states on free atoms' orbitals, made orthogonal by Löwdin's method, and our own script averages over energy, so counts and shares are approximate.", "A shell's centre is the mean energy of the middle 80% of its filled states, over all its element's atoms, and its marks are the means around their 10% and 90% points. Its count includes its share of the bonds, so a formally empty shell has one too.", "Energies are from the Fermi level, and states are counted down to −12 eV, or −17 for Y 4d and Al 3p. A shell may have gaps between its marks, so its centre is a mean and needn't be a level. Weight in a distant band can pull a mark far out, and the centre too.", "Densities of states are of both spins, and are converged to about 5%, except beside narrow peaks and in dips. Those at the Fermi level are averaged over about 0.1 eV, so beside a steep edge they take in its tail.", "The rest of the states lies in shells that aren't named, such as most elements' outer s, or in no orbital, as between the atoms. Most metals' empty p shells aren't projected on, so their neighbours' counts and shares take in part of that weight.", "The d shell of Y is wide enough to take in part of the neighbours' states, so its weight in the filled states and at the Fermi level can be too high.", "These states are calculated without spin–orbit coupling, which would split Au 5d."], "structure": {"cell": {"a": 7.609, "c": 3.897}, "sites": [["Y", "4g", 0.1707, 0.6707, 0], ["Au", "4h", 0.3669, 0.8669, 0.5], ["Al", "2b", 0, 0, 0.5]], "relaxed_in": "r²SCAN", "starting_structure": "a calculated one from the Alexandria database"}, "values": {"filled_shells": {"Y 4d": {"electrons_per_atom": 2.1, "centre_eV": -2.6, "lower_mark_eV": -6.1, "upper_mark_eV": -0.2}, "Au 5d": {"electrons_per_atom": 9.5, "centre_eV": -5.29, "lower_mark_eV": -6.1, "upper_mark_eV": -4.3}, "Al 3p": {"electrons_per_atom": 2.5, "centre_eV": -2.24, "lower_mark_eV": -5.7, "upper_mark_eV": -0.4}}, "states_at_the_fermi_level_per_eV_per_atom": 0.65, "mean_states_per_eV_per_atom_in_ranges_from_the_fermi_level": {"−1.5 to 0 eV": 0.56, "−0.3 to 0 eV": 0.68, "0 to 0.3 eV": 0.62, "0 to 1.5 eV": 0.55}, "shares_at_the_fermi_level_percent": {"Y 4d": 55, "Al 3p": 15, "Au 5d": 5, "the rest": 25}, "states_at_the_fermi_level_per_eV_per_atom_of_its_element": {"Y 4d": 0.9, "Au 5d": 0.074, "Al 3p": 0.5}}, "ground_state": {"method": "r²SCAN", "program": "our DFT code", "energy_above_hull_meV_per_atom": 100, "magnetic_order": "none"}, "notes_on_the_results": {"notes": ["Within 1.5 eV of the Fermi level the density of states, per eV and atom and averaged over about 0.1 eV, is highest (0.76) at −0.75 eV. Within 1.5 eV of the Fermi level it is lowest (0.30) at the lower end of that range."]}, "run_times": {"this_property": ["Our DFT code, r²SCAN single point with density of states (10 atoms, 225 k-points, 1,377-point k-mesh for the density of states): 13 s on 16 vCPUs (AMD EPYC)."]}}